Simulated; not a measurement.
{"formula": "Zn2SnO4", "space_group": "Imma", "property": "band gap", "method": {"name": "HSE06, without phonons or spin–orbit coupling, but for the values that name the coupling", "program": "dft", "known_error": "In our tests on 31 oxides and halides of Zn, Cd, Ga, In, Ge, Sn or Sb, HSE06's gap was nearly always narrower than the measured one, by 0.55 eV on average."}, "notes": ["The change that spin–orbit coupling makes to the gap is from HSE06 made self-consistent with it."], "caution": "The crystal's structure or ground state is in some doubt; see the notes after the results.", "values": {"band_gap_eV": 2.82, "gap_type": "direct", "valence_top_at": "Γ", "conduction_bottom_at": "Γ", "least_direct_gap_eV": 2.82, "band_gap_with_spin_orbit_eV": 2.82, "least_direct_gap_with_spin_orbit_eV": 2.82}, "structure": {"cell": {"a": 5.996, "b": 6.236, "c": 8.672}, "sites": [["Zn", "4c", 0.25, 0.25, 0.25], ["Zn", "4e", 0, 0.25, 0.641], ["Sn", "4a", 0, 0, 0], ["O", "8h", 0, 0.0168, 0.2348], ["O", "8i", 0.2332, 0.25, 0.0008]], "relaxed_in": "r²SCAN", "starting_structure": "a calculated one from the Materials Project"}, "ground_state": {"method": "r²SCAN", "program": "dft", "energy_above_hull_meV_per_atom": 19, "band_gap_eV": 1.58, "band_gap_with_spin_orbit_eV": 1.59, "magnetic_order": "none"}, "notes_on_the_results": {"notes": ["The remaining notes are on the crystal's structure and ground state.", "Learned potentials relaxed some other structures of this formula and put them higher, and DFT didn't calculate them, so one may still be lower."]}, "run_times": {"this_property": ["HSE06 single point, 2 runs (14 atoms): 7 s (3×3×3 k-mesh) and 10 s (4×4×4 k-mesh) on 16 vCPUs (AMD EPYC).", "HSE06+SOC single point (14 atoms, 3×3×3 k-mesh): 34 s on 16 vCPUs (AMD EPYC).", "Together these used 14 vCPU-minutes."]}}